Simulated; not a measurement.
{"material": "amorphous SiO₂/largely crystalline HfO₂ with an oxide layer of Ho, at 10.9×10¹⁴ cations/cm²", "family": "thinner and thicker dipole layers between amorphous silica and largely crystalline hafnia", "design": {"dopant": "Ho", "codopant": null, "share": 50, "cations": 12}, "added_cations_1e14_per_cm2": {"Ho": 10.88}, "method": "Learned potentials made this structure. NEP89 quenched the two films, and PET-MAD relaxed them, and then, with every mass set to 25 u, melted the middle of the stack at 5000 K, held it at 3200 K for 4.5 ps, cooled it to 1400 K in 9 ps and then to 100 K, and relaxed it. r²SCAN in our DFT code at 500 eV (PAW, Γ point, dipole correction) then relaxed it for up to 12 steps, towards 0.12 eV/Å. Atoms tagged 0 stayed where the potentials put them, and those tagged 2 moved as one body. The undoped stacks' and crystalline oxides' values were calculated beforehand in our DFT code, with the same PAW files. A threshold shift is the vacuum step of a blank, which is the same stack with a layer of HfO₂, less this stack's. The learned potential is poor for open 4f shells, so it melted Y in place of Ho, and only the DFT relaxation tells the two apart. There Ho is trivalent, with its 4f electrons held in the core, so their levels are left out of the gap. The blank's layer has as many cations as this one. What HSE06 adds to the blank is taken from a blank with eight. No cell was tested for whether bonds still join the silica to the hafnia.", "check_against_measurements": "At this dose the method failed its check. With La, Al and Y, mean shifts from the blank were 0.37 V off, where predicting no shift gives 0.29, though the three came out in the measured order. From the stack with no layer, which wasn't the check's zero, they were 0.20 V off. The measured values were interpolated or scaled from other doses, and the other elements and quantities are unchecked at this one. No measured shift was compared for Ho.", "limits": "There is no silicon channel, gate metal or fixed charge, and the layer was put at the interface by hand. The potentials have no explicit long-range electrostatics. PET-MAD's energies favour large dipoles more than r²SCAN's do, so it probably exaggerates differences between layers. The slab's free faces can set its gap. The melt's height is fixed by an assumed volume for each oxide, which the added thickness mostly repeats.", "note": "This is one small glass. Its step scatters from glass to glass by 0.6 to 1.2 V, depending on the layer, so only the mean of many is a prediction. A state's shares are as our DFT code divides it among the atoms, and another division would give other shares.", "caution": "Some of these results are doubtful; see the notes after them.", "zero_of_the_shifts": "The blank only adds HfO₂ to HfO₂, which should shift nothing, yet its vacuum step lies 0.41 ± 0.05 V from that of the stack with no layer, for an unknown cause. So the zero of these shifts is unsure by about that much, and those from the blank were mostly more negative than the measured ones.", "threshold_shift_of_all_cells_V": {"mean": -0.715, "standard_error": 0.075, "cells": 128, "mean_from_the_stack_with_no_layer": -0.305}, "r2SCAN": {"vacuum_step_hafnia_less_silica_eV": -2.236, "slab_gap_eV": 3.825, "highest_filled_state_shares": {"Si": 0.0, "O": 0.95, "Hf": 0.02, "Ho": 0.03}, "lowest_empty_state_shares": {"Si": 0.0, "O": 0.39, "Hf": 0.61, "Ho": 0.0}, "threshold_shift_V": -0.014, "largest_force_left_eV_per_angstrom": 0.287, "dopants": {"Ho": {"effective_coordination_number": 5.16, "oxygen_bond_angstrom": 2.248, "share_of_its_oxygens_on_Si": 0.37, "share_of_its_oxygens_on_Hf": 0.53}}, "Si_O_Si_bridges": 42, "oxygens_on_one_Si": 12, "O_O_bonds": 0}, "structure_from_the_learned_potentials": {"cell_angstrom": [10.5, 10.5, 31.0], "elements": "Si O O O O Si Si O O O Si O Si O O Si Si O Si Si O O O O O O O Si O O Si O O O O O O O Si O Si Si O O Si O Si O O O O Si O O O O Si O O O Si O O Si O O Si O O Si Si Si O Hf Hf O O O O O O O O Hf O Hf O O O O O Hf O Hf O Hf O O O O O Hf Hf O O Hf Hf O O O O O Hf Hf O O O O Hf Hf O O O O Hf Hf O O O O Hf Hf O O Hf Hf O Hf Hf O O O Hf O O Ho O O O Ho Ho O O Ho O O Ho O Ho O O O Ho Ho O Ho Ho O Ho Ho O O O O", "tags": "000001011011011100101010101100101100001101100101011011011110000110100100221222121111112221212121122121112212111222111122122112111222222112212211111111111111111111111111111111", "positions_angstrom": [[2.89, 8.423, 5.993], [7.888, 6.806, 6.341], [8.286, 2.009, 7.32], [9.665, 8.575, 5.845], [4.387, 8.602, 5.418], [7.195, 9.646, 11.812], [6.776, 9.222, 8.874], [4.13, 3.515, 10.002], [10.256, 3.962, 13.208], [8.072, 8.752, 8.011], [2.574, 0.892, 12.311], [9.452, 6.969, 10.786], [1.938, 3.24, 7.06], [7.193, 10.063, 10.199], [1.746, 7.432, 15.678], [8.706, 5.72, 10.156], [1.843, 8.073, 8.534], [3.144, 2.26, 6.58], [0.229, 7.731, 15.106], [1.388, 6.0, 6.535], [8.544, 9.651, 12.678], [4.971, 0.527, 5.828], [3.112, 10.046, 13.113], [1.742, 9.541, 5.636], [9.374, 4.359, 10.753], [8.966, 5.626, 8.529], [0.392, 8.974, 14.057], [9.388, 5.031, 14.217], [0.643, 9.047, 7.993], [0.4, 2.81, 6.756], [0.245, 0.844, 10.36], [2.182, 4.626, 6.297], [4.565, 6.848, 11.349], [7.828, 5.063, 13.94], [7.006, 9.18, 5.583], [5.868, 2.868, 6.272], [1.496, 6.551, 8.066], [10.315, 5.756, 6.237], [2.959, 6.929, 11.03], [6.086, 7.868, 9.48], [8.16, 8.385, 6.416], [5.652, 1.732, 12.179], [6.129, 0.189, 12.508], [10.125, 0.452, 6.365], [8.85, 5.644, 6.906], [1.868, 0.815, 10.828], [0.329, 9.528, 6.455], [2.271, 8.124, 10.09], [4.987, 1.571, 8.332], [6.944, 0.186, 15.822], [2.683, 5.611, 10.181], [9.874, 1.693, 7.337], [10.264, 9.87, 10.594], [6.178, 2.157, 10.725], [2.157, 7.042, 5.558], [6.632, 8.127, 12.006], [6.12, 7.086, 10.865], [10.049, 1.947, 11.362], [7.098, 5.801, 10.645], [5.635, 9.435, 7.748], [4.702, 1.822, 6.739], [6.578, 3.609, 8.634], [3.113, 8.473, 7.61], [10.425, 3.498, 11.619], [1.696, 1.755, 13.33], [1.97, 3.516, 8.645], [2.578, 4.026, 10.032], [10.328, 1.296, 8.822], [8.047, 4.34, 6.442], [5.434, 2.736, 9.418], [7.188, 3.207, 7.164], [5.518, 9.542, 6.134], [3.448, 2.08, 23.755], [10.448, 0.609, 25.148], [1.472, 7.341, 19.948], [6.944, 2.079, 23.759], [5.193, 4.567, 25.524], [5.199, 7.008, 25.575], [5.176, 8.599, 21.962], [5.2, 9.816, 25.521], [2.498, 1.199, 15.94], [5.062, 5.516, 20.569], [8.696, 9.0, 21.811], [3.462, 9.569, 21.354], [1.651, 3.375, 21.953], [0.11, 4.741, 21.484], [10.445, 4.607, 23.568], [10.442, 7.33, 23.762], [10.453, 9.858, 23.563], [10.074, 1.11, 20.46], [1.701, 9.813, 25.519], [6.243, 5.348, 18.149], [3.445, 4.608, 23.569], [3.565, 4.489, 21.363], [10.446, 2.082, 23.761], [6.79, 4.81, 21.462], [1.615, 8.51, 21.888], [3.446, 7.328, 23.765], [8.694, 4.567, 25.523], [8.208, 6.233, 18.381], [6.95, 7.326, 23.756], [1.496, 2.074, 20.199], [8.556, 7.557, 19.831], [3.327, 3.031, 19.963], [1.7, 1.755, 25.571], [3.449, 0.609, 25.146], [3.324, 2.668, 17.284], [8.692, 7.011, 25.582], [7.142, 9.044, 19.521], [7.173, 1.387, 18.411], [6.993, 3.836, 19.688], [3.452, 9.853, 23.564], [6.946, 5.86, 25.152], [8.694, 3.197, 24.05], [5.242, 3.352, 21.951], [9.168, 3.016, 17.981], [2.899, 8.809, 19.516], [9.555, 1.388, 15.434], [6.945, 0.611, 25.15], [8.696, 8.447, 24.047], [4.905, 0.284, 20.769], [1.694, 4.563, 25.523], [8.7, 9.82, 25.515], [7.32, 1.245, 20.986], [8.598, 2.395, 19.799], [1.696, 8.444, 24.047], [10.418, 8.737, 19.753], [1.85, 1.414, 18.405], [1.518, 6.355, 18.266], [5.194, 1.76, 25.578], [5.195, 3.199, 24.05], [5.199, 8.445, 24.048], [1.69, 7.005, 25.577], [6.947, 9.856, 23.566], [10.441, 5.859, 25.153], [6.76, 9.884, 21.361], [0.161, 3.644, 19.814], [1.697, 3.197, 24.048], [3.443, 5.858, 25.155], [8.74, 3.715, 21.721], [8.694, 1.76, 25.577], [6.947, 4.604, 23.568], [0.044, 9.896, 21.417], [7.606, 6.541, 21.188], [9.813, 4.39, 15.662], [10.25, 4.906, 17.779], [10.159, 6.299, 20.353], [6.816, 4.352, 16.545], [10.155, 6.501, 14.129], [3.267, 5.946, 16.87], [0.039, 8.325, 11.935], [4.556, 2.798, 15.677], [1.924, 0.484, 21.35], [7.821, 2.312, 16.475], [1.503, 3.657, 11.191], [4.449, 0.88, 17.994], [5.44, 2.1, 19.783], [4.464, 4.262, 17.941], [8.891, 9.973, 14.823], [4.021, 1.699, 12.211], [2.173, 7.196, 12.404], [6.056, 2.586, 13.464], [4.389, 0.843, 14.742], [6.075, 9.911, 17.596], [4.162, 9.438, 15.949], [0.806, 2.569, 15.054], [5.787, 4.498, 14.608], [9.611, 8.254, 16.136], [2.634, 10.078, 17.438], [3.296, 8.007, 14.157], [2.024, 5.816, 21.182], [4.224, 6.1, 14.847], [5.186, 6.878, 17.618], [1.864, 3.949, 16.731]]}, "structure_after_r2SCAN": {"cell_angstrom": [10.5, 10.5, 31.0], "elements": "Si O O O O Si Si O O O Si O Si O O Si Si O Si Si O O O O O O O Si O O Si O O O O O O O Si O Si Si O O Si O Si O O O O Si O O O O Si O O O Si O O Si O O Si O O Si Si Si O Hf Hf O O O O O O O O Hf O Hf O O O O O Hf O Hf O Hf O O O O O Hf Hf O O Hf Hf O O O O O Hf Hf O O O O Hf Hf O O O O Hf Hf O O O O Hf Hf O O Hf Hf O Hf Hf O O O Hf O O Ho O O O Ho Ho O O Ho O O Ho O Ho O O O Ho Ho O Ho Ho O Ho Ho O O O O", "tags": "000001011011011100101010101100101100001101100101011011011110000110100100221222121111112221212121122121112212111222111122122112111222222112212211111111111111111111111111111111", "positions_angstrom": [[2.89, 8.423, 5.993], [7.888, 6.806, 6.341], [8.286, 2.009, 7.32], [9.665, 8.575, 5.845], [4.387, 8.602, 5.418], [7.38, 9.554, 11.779], [6.776, 9.222, 8.874], [4.16, 3.407, 10.066], [10.297, 3.934, 13.173], [8.072, 8.752, 8.011], [2.677, 0.716, 12.039], [9.498, 6.942, 10.781], [1.938, 3.24, 7.06], [7.29, 10.015, 10.188], [1.936, 7.47, 15.785], [8.727, 5.708, 10.146], [1.843, 8.073, 8.534], [3.144, 2.26, 6.58], [0.327, 7.405, 15.357], [1.388, 6.0, 6.535], [8.759, 9.47, 12.578], [4.971, 0.527, 5.828], [2.977, 9.757, 12.748], [1.742, 9.541, 5.636], [9.39, 4.332, 10.718], [8.966, 5.626, 8.529], [0.261, 8.288, 13.998], [9.334, 4.72, 14.325], [0.643, 9.047, 7.993], [0.4, 2.81, 6.756], [0.345, 0.878, 10.301], [2.182, 4.626, 6.297], [4.603, 6.872, 11.4], [7.865, 5.16, 13.909], [7.006, 9.18, 5.583], [5.868, 2.868, 6.272], [1.496, 6.551, 8.066], [10.315, 5.756, 6.237], [3.014, 6.854, 10.976], [6.074, 7.871, 9.486], [8.16, 8.385, 6.416], [5.82, 1.588, 12.137], [6.393, 0.115, 12.527], [10.125, 0.452, 6.365], [8.85, 5.644, 6.906], [2.004, 0.931, 10.572], [0.329, 9.528, 6.455], [2.265, 8.076, 10.101], [4.987, 1.571, 8.332], [7.041, -0.226, 15.652], [2.907, 5.593, 10.014], [9.874, 1.693, 7.337], [10.464, 9.898, 10.604], [6.282, 2.08, 10.681], [2.157, 7.042, 5.558], [6.718, 8.079, 11.998], [6.154, 7.076, 10.861], [10.204, 1.963, 11.358], [7.121, 5.786, 10.63], [5.635, 9.435, 7.748], [4.702, 1.822, 6.739], [6.578, 3.609, 8.634], [3.113, 8.473, 7.61], [10.488, 3.538, 11.575], [1.962, 1.579, 13.196], [1.97, 3.516, 8.645], [2.647, 4.015, 10.002], [10.328, 1.296, 8.822], [8.047, 4.34, 6.442], [5.476, 2.695, 9.427], [7.188, 3.207, 7.164], [5.518, 9.542, 6.134], [3.173, 1.556, 23.404], [10.172, 0.085, 24.797], [1.222, 6.857, 19.609], [6.668, 1.555, 23.408], [4.917, 4.043, 25.174], [4.923, 6.484, 25.224], [4.911, 8.11, 21.62], [4.924, 9.292, 25.17], [2.244, 0.781, 15.724], [4.731, 5.146, 20.48], [8.431, 8.491, 21.462], [3.205, 9.082, 20.989], [1.382, 2.864, 21.63], [-0.14, 4.264, 21.128], [10.169, 4.083, 23.217], [10.167, 6.806, 23.411], [10.177, 9.334, 23.212], [9.803, 0.64, 20.165], [1.425, 9.289, 25.168], [6.13, 4.844, 17.834], [3.17, 4.084, 23.218], [3.268, 3.977, 21.054], [10.17, 1.558, 23.41], [6.477, 4.409, 21.154], [1.354, 8.001, 21.543], [3.17, 6.804, 23.414], [8.418, 4.043, 25.172], [8.059, 5.761, 17.958], [6.675, 6.802, 23.405], [1.228, 1.558, 19.871], [8.35, 7.105, 19.389], [3.047, 2.549, 19.599], [1.424, 1.231, 25.22], [3.173, 0.085, 24.795], [3.096, 2.274, 17.094], [8.416, 6.487, 25.232], [6.931, 8.603, 19.13], [6.901, 1.018, 18.132], [6.697, 3.423, 19.411], [3.176, 9.329, 23.213], [6.671, 5.336, 24.801], [8.419, 2.673, 23.699], [4.957, 2.827, 21.595], [8.941, 2.542, 17.778], [2.652, 8.32, 19.166], [9.554, 0.906, 15.163], [6.669, 0.087, 24.799], [8.42, 7.923, 23.696], [4.65, -0.251, 20.333], [1.418, 4.039, 25.172], [8.424, 9.296, 25.164], [7.021, 0.738, 20.686], [8.306, 1.918, 19.542], [1.42, 7.92, 23.696], [10.184, 8.267, 19.422], [1.613, 0.84, 18.134], [1.355, 5.846, 17.953], [4.918, 1.236, 25.227], [4.919, 2.675, 23.699], [4.923, 7.921, 23.698], [1.414, 6.481, 25.226], [6.671, 9.332, 23.216], [10.166, 5.335, 24.802], [6.498, 9.355, 20.989], [0.013, 3.201, 19.477], [1.421, 2.673, 23.697], [3.167, 5.334, 24.804], [8.488, 3.221, 21.381], [8.418, 1.236, 25.226], [6.672, 4.08, 23.217], [-0.218, 9.4, 21.078], [7.343, 6.073, 20.708], [9.395, 3.579, 15.487], [10.109, 4.388, 17.48], [9.912, 5.818, 19.975], [6.635, 3.851, 16.238], [10.348, 5.85, 15.068], [3.169, 5.52, 16.644], [0.208, 8.26, 11.813], [4.143, 2.623, 15.397], [1.662, -0.02, 21.042], [7.793, 1.888, 16.131], [1.56, 3.793, 11.19], [4.238, 0.552, 17.673], [5.185, 1.643, 19.498], [4.294, 3.828, 17.746], [8.887, 9.496, 14.781], [4.198, 1.38, 12.102], [2.159, 6.94, 12.325], [6.158, 2.53, 13.378], [3.981, 0.697, 14.471], [5.918, 9.653, 17.291], [4.141, 9.242, 15.618], [0.7, 2.17, 14.824], [5.775, 4.376, 14.386], [9.827, 8.166, 16.351], [2.468, 9.591, 17.111], [3.335, 7.764, 14.036], [1.743, 5.324, 20.865], [4.11, 5.841, 14.649], [5.042, 6.368, 17.348], [1.559, 3.486, 16.534]]}, "notes_on_the_results": {"known_limit": "Where our DFT code holds a lanthanide's 4f shell in the core, it uses pslibrary's PAW files with an added f projector. That projector was set by agreement with VASP, so a repeat in VASP isn't wholly independent. "}, "run_times": ["melt and quench of 2 cells with the learned potential PET-MAD, 64 runs (174 atoms): 2,765 to 5,926 s each on 4 vCPUs (AMD EPYC, Intel Xeon).", "r²SCAN relaxation in our DFT code, 128 runs (174 atoms): 174 to 1,104 s each on 16 vCPUs (AMD EPYC, Intel Xeon).", "HSE06 single point in our DFT code, 4 runs (174 atoms): 585 to 1,023 s each on 16 vCPUs (AMD EPYC, Intel Xeon)."]}